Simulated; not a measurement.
{"formula": "ZrPdAs", "space_group": "Pmmn", "property": "relaxed structure and formation energy", "method": {"name": "r²SCAN", "program": "dft", "known_error": "On compounds other than oxides and halides in our tests, it missed measured formation enthalpies by 0.06 eV per atom and volumes by 1.6% on average. Its competing phases and elements may have used any of our builds. Put on one zero, their energies agreed within 0.13 meV per atom in nine of ten, but about one magnetic run in fifty ended in another state."}, "notes": ["The hull is built from a list of measured and predicted phases of these elements, in the same method. Most of those were relaxed by a learned potential and then loosely by DFT, which in a few left the potential's cell as it was.", "In our tests the cohesive energies of 22 transition metals missed by 0.4 eV per atom on average, and a compound carries its elements' errors in proportion.", "The states at the Fermi level are averaged over about 0.1 eV.", "A label such as Zr1 counts that element's sites, in the structure's order."], "values": {"formation_energy_eV_per_atom": -0.994, "energy_above_hull_meV_per_atom": 37, "cohesive_energy_eV_per_atom": 5.21, "band_gap_eV": 0.0, "states_at_fermi_level_per_eV_per_atom": 0.37, "unenhanced_sommerfeld_coefficient_mJ_per_K2_per_mol_of_atoms": 0.88, "density_g_per_cm3": 8.75, "volume_Å3_per_atom": 17.24, "magnetic_order": "none", "dimensions_of_bonding": 3, "is_polar": false, "nearest_neighbours_Å": {"Pd–As": 2.49, "Zr–As": 2.75}, "neighbours": {"Zr1": "5 As (1 at 2.75 and 4 at 2.81 Å), 6 Pd (2 at 2.99 and 4 at 3.08 Å) and 4 Zr (2 at 3.56 and 2 at 3.67 Å)", "Zr2": "5 As (2 at 2.77, 1 at 2.83 and 2 at 2.94 Å), 5 Pd (2 at 3.03, 2 at 3.04 and 1 at 3.18 Å) and 5 Zr (2 at 3.30, 1 at 3.49 and 2 at 3.67 Å)", "Zr3": "5 As (1 at 2.76, 2 at 2.78 and 2 at 2.85 Å), 7 Pd (2 at 3.04, 2 at 3.11 and 3 at 3.14 Å) and 3 Zr (1 at 3.49, 1 at 3.56 and 1 at 3.67 Å)", "Pd1, Pd2 and Pd3": "4 As at 2.49 to 2.66 Å, 6 Zr at 2.99 to 3.18 Å and 2 Pd at 2.98 to 3.04 Å [PdAs₄ tetrahedron, angles 96 to 121°]", "As1": "6 Pd at 2.62 Å and 3 Zr (1 at 2.75 and 2 at 2.76 Å) [AsPd₆Zr₃ tricapped trigonal prism]", "As2": "4 Pd (1 at 2.55, 2 at 2.60 and 1 at 2.66 Å) and 5 Zr (2 at 2.77, 2 at 2.78 and 1 at 2.83 Å)", "As3": "3 Pd (1 at 2.49, 1 at 2.52 and 1 at 2.54 Å) and 6 Zr (2 at 2.81, 2 at 2.85 and 2 at 2.94 Å) [AsPd₃Zr₆ tricapped trigonal prism]"}, "lowest_mixture_of_other_formulas": [{"formula": "Zr3Pd4As4", "space_group": "Pm", "share_of_atoms": 0.524, "formation_energy_eV_per_atom": -0.934, "structure_is_from": "OQMD"}, {"formula": "ZrAs", "space_group": "P6_3/mmc", "share_of_atoms": 0.286, "formation_energy_eV_per_atom": -1.332, "structure_is_from": "the Materials Project"}, {"formula": "ZrPd3", "space_group": "P6_3/mmc", "share_of_atoms": 0.191, "formation_energy_eV_per_atom": -0.847, "structure_is_from": "the Materials Project"}], "energy_above_that_mixture_meV_per_atom": 37}, "measured": ["Measured at an unlisted temperature: a = 3.887 Å, b = 19.288 Å and c = 6.690 Å (Heerdmann et al., Zeitschrift für anorganische und allgemeine Chemie 626, 1393, 2000; COD 1526314). The relaxed volume is 3.1% larger. In the measured cell, the relaxed fractional coordinates put every atom within 0.15 Å of its measured place. One Pd atom's 2 nearest Pd in the measured crystal lie at a mean of 2.85 Å, and in the relaxed one the same atoms lie at a mean of 3.01 Å. Either the calculation or the measurement may be at fault, since published coordinates are often much less sure than the cell.", "Measured: volume 16.72 Å³/atom (diffraction)."], "structure": {"origin_choice": 2, "cell": {"a": 3.908, "b": 19.571, "c": 6.761}, "sites": [["Zr", "2a", 0.25, 0.25, 0.1535], ["Zr", "4e", 0.25, 0.0674, 0.0278], ["Zr", "4e", 0.25, 0.1276, 0.5423], ["Pd", "2b", 0.25, 0.75, 0.5124], ["Pd", "4e", 0.25, 0.5285, 0.6476], ["Pd", "4e", 0.25, 0.6738, 0.1201], ["As", "2a", 0.25, 0.25, 0.7465], ["As", "4e", 0.25, 0.5528, 0.2601], ["As", "4e", 0.25, 0.6515, 0.7572]], "relaxed_in": "r²SCAN", "before_relaxation": {"source": "a measured one from the Crystallography Open Database", "space_group": "Pmmn", "origin_choice": 2, "cell": {"a": 3.887, "b": 19.288, "c": 6.69}, "sites": [["Zr", "2a", 0.25, 0.25, 0.1551], ["Zr", "4e", 0.25, 0.0677, 0.0386], ["Zr", "4e", 0.25, 0.125, 0.5398], ["Pd", "2b", 0.25, 0.75, 0.5088], ["Pd", "4e", 0.25, 0.5259, 0.6365], ["Pd", "4e", 0.25, 0.6727, 0.1226], ["As", "2a", 0.25, 0.25, 0.7493], ["As", "4e", 0.25, 0.5497, 0.2409], ["As", "4e", 0.25, 0.6504, 0.7535]]}}, "notes_on_the_results": {"notes": ["DFT reaches this structure both by itself and after a learned potential has taken the relaxation's first steps. No distortion of lower symmetry was looked for, except any that an order of spins or orbitals brings, so the crystal may be unstable against one.", "Through its 5 As, Zr1 shares edges with 6 Zr and 6 Pd, and corners with 10 Zr (Zr–As–Zr 120 to 138°) and 6 Pd. Through its 5 As, Zr2 shares edges with 7 Zr and 5 Pd, and corners with 8 Zr (Zr–As–Zr 135 to 141°) and 8 Pd. Through its 5 As, Zr3 shares edges with 5 Zr and 7 Pd, and corners with 10 Zr (Zr–As–Zr 120 to 141°) and 6 Pd. Through its 4 As, Pd1 shares edges with 6 Zr and 2 Pd, and corners with 6 Zr and 10 Pd (Pd–As–Pd 96 to 142°). Through its 4 As, Pd2 shares edges with 6 Zr and 2 Pd, and corners with 9 Zr and 7 Pd (Pd–As–Pd 98 to 131°). Through its 4 As, Pd3 shares edges with 6 Zr and 2 Pd, and corners with 5 Zr and 11 Pd (Pd–As–Pd 97 to 142°).", "The formation energy is relative to ω-Zr (lower in r²SCAN than its usual form), fcc Pd (ferromagnetic in r²SCAN, unlike the real metal; the moments lower that metal by about 10 meV per Pd atom) and black As (not its usual form).", "Another structure of this formula, one built by analogy with a form of ZrNiAs, in space group Pnma, lies 3 meV per atom below the crystal, which counts as a tie, and has nearly the same volume.", "No lower state came from starting with parallel or opposed spins."]}, "run_times": {"relaxation_and_ground_state": ["The learned potential PET-MAD, first guess at the structure, which DFT may not use (30 atoms): 12 s on 4 vCPUs (Intel Xeon).", "r²SCAN single point, 14 runs: from 25 s (30 atoms, 18 k-points, spin-polarised) to 8.2 min (60 atoms, 30 k-points, spin-polarised, light settings) on 4 vCPUs, summing to 25 min.", "r²SCAN relaxation, 2 runs (30 atoms): 70 s (30 k-points, 6 steps) and 5.7 min (80 k-points, 7 steps) on 4 vCPUs (Intel Xeon).", "r²SCAN single point with band energies (30 atoms, 100 k-points, bands at 120 k-points): 4 s on one H100 GPU.", "Together these used 2.1 vCPU-hours and 4 s of an H100."]}}